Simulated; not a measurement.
{"formula": "HgInZrI6", "space_group": "P312", "property": "a calculation that gave no result", "of": {"calculation": "magnetocrystalline anisotropy", "settings": {"functional": "r2SCAN", "self-consistent": false}}, "method": {"name": "magnetocrystalline anisotropy, for the crystal as relaxed in r²SCAN+rVV10", "program": "dft"}, "notes": ["The remaining notes are on the crystal's structure and ground state.", "r²SCAN+rVV10 can choose the wrong magnetic order, or give one to a crystal that really has none."], "caution": "The crystal's structure or ground state is in some doubt; see the notes after the results.", "structure": {"cell": {"a": 7.534, "c": 8.065}, "sites": [["Hg", "1a", 0, 0, 0], ["In", "1d", "1/3", "2/3", 0.5], ["Zr", "1f", "2/3", "1/3", 0.5], ["I", "6l", 0.3669, 0.0148, 0.7099]], "relaxed_in": "r²SCAN+rVV10", "starting_structure": "a calculated one from the Alexandria database"}, "ground_state": {"method": "r²SCAN+rVV10", "program": "dft", "energy_above_hull_meV_per_atom": 105, "magnetic_order": "antiferromagnetic", "kind_of_order_is_decided_in_this_method": false}, "notes_on_the_results": {"notes": ["The anisotropy is not settled, since the spins' response to spin–orbit coupling could not be solved in second variation. Self-consistent runs, which don't need that response, weren't made.", "The remaining notes are on the crystal's structure and ground state.", "The crystal's strongest bonds, judged by their lengths, formed layers before its relaxation, and now form a three-dimensional network.", "The magnetic order is undecided, since the lowest states are too close to rank with confidence.", "The gap depends on the order: in r²SCAN+rVV10 and on the same k-points, another state, with a net moment of 1.0 μB per formula unit, has no gap.", "The ground state's band edges weren't searched for again with spin–orbit coupling, so its gap with that may be too wide.", "In r²SCAN+rVV10, a gap as narrow as this crystal's is often half the real one, or less."]}, "run_times": {"this_calculation": ["r²SCAN single point with force-theorem magnetic anisotropy, stopped by an error (18 atoms, 32 k-points, spin-polarised): 4.9 min on 16 vCPUs (Intel Xeon).", "r²SCAN single point (18 atoms, 32 k-points, spin-polarised): 60 s on 4 vCPUs (AMD EPYC).", "pymatgen, Ewald sums of magnetic dipoles: 1 s on 4 vCPUs (AMD EPYC).", "Together these used 82 vCPU-minutes."]}}